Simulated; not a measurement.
{"title": "The residual resistivity of amorphous Ru35Mo65", "composition, at.%": {"Ru": 35.0, "Mo": 65.0}, "series": ["The residual resistivity of amorphous Mo–Ru"], "method": "The Kubo–Greenwood formula, summed by our own script on the levels and velocities of plane-wave PAW DFT in VASP 6.6.1, in r²SCAN, PBEsol and LDA, all on structures that PBEsol relaxed at 400 eV on 2×2×2 k-points. Each method has one self-consistent run on each cell, on 8 other inequivalent k-points, at 400 eV, with a Gaussian smearing of 0.1 eV and the PBE PAW datasets Mo and Ru. The runs have no spin, and no moments were tried. A periodic cell conducts perfectly by itself, so each one's conductivity, as a mean over directions, was summed with an added scattering rate η of 0.1 to 0.5 eV (a Lorentzian's half width), and fitted to 1/(ρ + aη) + cη. The result is the cells' mean ρ, and the extrapolation is our own. The atoms are at rest, so it leaves out phonons, as well as grain boundaries, surfaces, spin–orbit coupling and localisation beyond the cell.", "structures found by": "Three glasses of 140 atoms in a cube were quenched on the learned potential PET-MAD-XS, which has no spin, with every mass set to 40 u. Each random packing was held at 4200 K for 4 ps, cooled to 1260 K at a fixed volume, in 1 or 5 or 20 ps, and then further at zero pressure. The learned potential PET-MAD relaxed its atoms, and PBEsol then relaxed those and its volume. That is a far faster quench than any real one, and a deposited film may be less dense, differently ordered, partly crystalline or of several phases.", "our tests": "We haven't tested the size of the glass's cell, or the speed of its quench.", "lab check": "This method missed its lab check on glasses. r²SCAN (or PBEsol, for one with moments) was off by a factor of 1.5 on average, where our limit for passing is 1.35, against the measured resistivities of 14 amorphous alloys of transition metals with Si, Al or N. It was too low for 12 of them, and sevenfold too low for the richest in Si. It also put two of Ti with Si in the wrong order, among three pairs that differ only in composition. All were of two elements, only one had N, and none had Cu, Ru, Rh, Ir, B, C, O or two transition metals.", "doubts": ["Some of these results are doubtful; see the notes after them."], "results": {"r²SCAN": {"the residual resistivity, in µΩ·cm": 104, "the same from each cell alone, µΩ·cm": [108, 101, 102], "the same from η of 0.2 to 0.6 eV, µΩ·cm": 103, "states at the Fermi level, per eV and atom": 0.86}, "PBEsol": {"the residual resistivity, in µΩ·cm": 99.9, "the same from each cell alone, µΩ·cm": [103, 97.7, 98.6], "the same from η of 0.2 to 0.6 eV, µΩ·cm": 99.1, "states at the Fermi level, per eV and atom": 0.92}, "LDA": {"the residual resistivity, in µΩ·cm": 98.8, "the same from each cell alone, µΩ·cm": [102, 96.6, 97.6], "the same from η of 0.2 to 0.6 eV, µΩ·cm": 98.0, "states at the Fermi level, per eV and atom": 0.92}}, "the methods' range, as % of their mean": 5, "each element's rough share of the states at the Fermi level within the atoms' spheres, in r²SCAN, %": {"Ru": 37, "Mo": 63}, "the relaxed cells, in PBEsol": {"density, g/cm³": 10.9, "shortest and typical distance from an atom of the first element to the nearest of the second, Å": {"Ru–Ru": [2.42, 2.59], "Ru–Mo": [2.35, 2.52], "Mo–Mo": [2.42, 2.56]}}, "the first cell": {"vectors, Å": [[12.794, 0.0, 0.0], [0.0, 12.794, 0.0], [0.0, 0.0, 12.794]], "atoms, Å": [["Mo", 3.99, 4.59, 9.34], ["Mo", 9.34, 1.0, 5.85], ["Mo", 1.81, 0.03, 5.98], ["Mo", 6.94, 12.01, 5.08], ["Mo", 9.3, 5.24, 0.99], ["Mo", 9.15, 5.72, 3.99], ["Mo", 0.72, 7.16, 2.38], ["Mo", 3.26, 2.2, 10.07], ["Mo", 9.48, 1.34, 10.26], ["Mo", 11.51, 6.91, 4.84], ["Mo", 11.55, 10.18, 8.63], ["Mo", 1.4, 2.87, 5.64], ["Mo", 9.14, 10.49, 1.17], ["Mo", 8.41, 5.01, 8.3], ["Mo", 11.53, 5.53, 2.78], ["Mo", 6.98, 9.25, 1.52], ["Mo", 2.25, 2.82, 1.56], ["Mo", 6.75, 1.84, 1.41], ["Mo", 11.2, 1.1, 12.07], ["Mo", 6.37, 10.05, 8.58], ["Mo", 2.14, 4.99, 7.3], ["Mo", 1.11, 11.04, 4.23], ["Mo", 4.69, 3.04, 12.57], ["Mo", 3.13, 9.8, 5.54], ["Mo", 1.06, 0.77, 10.32], ["Mo", 3.03, 12.39, 8.33], ["Mo", 1.02, 5.78, 4.92], ["Mo", 9.54, 10.88, 6.08], ["Mo", 11.61, 8.67, 0.49], ["Mo", 9.37, 6.1, 11.01], ["Mo", 1.2, 3.78, 9.53], ["Mo", 6.95, 4.56, 12.35], ["Mo", 5.44, 9.8, 4.08], ["Mo", 9.48, 0.72, 1.61], ["Mo", 11.97, 7.34, 10.22], ["Mo", 5.23, 5.74, 3.68], ["Mo", 1.11, 10.37, 7.01], ["Mo", 11.78, 11.91, 5.63], ["Mo", 7.59, 12.14, 7.57], ["Mo", 8.38, 3.51, 5.63], ["Mo", 4.46, 10.74, 1.69], ["Mo", 4.22, 6.34, 11.36], ["Mo", 11.12, 4.78, 9.24], ["Mo", 9.43, 12.04, 3.71], ["Mo", 1.73, 9.76, 0.45], ["Mo", 4.86, 7.83, 2.16], ["Mo", 4.94, 5.39, 0.95], ["Mo", 7.86, 2.0, 8.48], ["Mo", 4.1, 7.07, 8.63], ["Mo", 11.7, 11.78, 2.69], ["Mo", 4.63, 11.02, 10.18], ["Mo", 2.62, 4.5, 11.96], ["Mo", 8.97, 9.33, 7.97], ["Mo", 12.74, 1.03, 1.32], ["Mo", 4.51, 5.67, 6.42], ["Mo", 9.79, 7.93, 2.64], ["Mo", 2.77, 8.71, 10.74], ["Mo", 11.35, 3.77, 4.94], ["Mo", 6.99, 7.69, 4.01], ["Mo", 3.96, 2.87, 7.45], ["Mo", 3.37, 11.61, 12.2], ["Mo", 7.27, 5.77, 5.72], ["Mo", 6.98, 7.22, 7.85], ["Mo", 0.48, 2.76, 11.92], ["Mo", 0.04, 9.67, 11.2], ["Mo", 1.64, 11.01, 9.83], ["Mo", 2.91, 7.33, 0.69], ["Mo", 10.12, 9.21, 10.96], ["Mo", 7.94, 8.01, 10.12], ["Mo", 11.52, 12.0, 10.36], ["Mo", 10.11, 7.19, 8.49], ["Mo", 6.43, 11.97, 0.09], ["Mo", 4.22, 0.8, 6.0], ["Mo", 5.66, 3.5, 4.95], ["Mo", 6.87, 11.98, 2.53], ["Mo", 2.05, 12.23, 1.92], ["Mo", 6.58, 1.63, 6.36], ["Mo", 7.25, 4.11, 2.66], ["Mo", 11.7, 8.78, 6.64], ["Mo", 9.13, 7.96, 5.71], ["Mo", 0.69, 0.84, 3.79], ["Mo", 3.08, 1.75, 3.79], ["Mo", 6.93, 12.4, 10.19], ["Mo", 2.69, 9.31, 2.89], ["Mo", 0.04, 12.56, 8.06], ["Mo", 4.75, 9.25, 12.48], ["Mo", 4.01, 11.9, 3.93], ["Mo", 0.45, 3.4, 3.27], ["Mo", 11.34, 11.32, 0.25], ["Mo", 9.04, 11.11, 9.66], ["Mo", 11.5, 3.24, 1.22], ["Ru", 9.0, 12.22, 11.99], ["Ru", 2.48, 1.3, 12.5], ["Ru", 4.89, 0.72, 11.38], ["Ru", 5.41, 8.45, 10.17], ["Ru", 3.17, 7.22, 4.41], ["Ru", 11.87, 2.11, 9.41], ["Ru", 8.06, 1.56, 3.73], ["Ru", 0.97, 7.3, 12.15], ["Ru", 7.41, 9.95, 11.71], ["Ru", 10.09, 2.87, 7.55], ["Ru", 8.32, 9.84, 3.77], ["Ru", 9.6, 3.43, 2.93], ["Ru", 2.21, 7.51, 6.84], ["Ru", 2.76, 5.36, 2.38], ["Ru", 12.62, 6.51, 7.61], ["Ru", 3.45, 9.55, 8.19], ["Ru", 4.95, 11.27, 6.72], ["Ru", 9.0, 2.85, 0.32], ["Ru", 8.42, 3.74, 10.47], ["Ru", 10.77, 3.67, 11.46], ["Ru", 4.65, 3.28, 2.45], ["Ru", 7.32, 6.53, 1.82], ["Ru", 10.32, 0.18, 8.02], ["Ru", 5.92, 2.94, 10.02], ["Ru", 0.8, 12.03, 12.28], ["Ru", 0.67, 4.96, 0.93], ["Ru", 7.26, 1.63, 11.74], ["Ru", 6.53, 7.27, 12.28], ["Ru", 11.03, 1.47, 3.67], ["Ru", 5.58, 1.18, 3.75], ["Ru", 8.99, 7.96, 0.21], ["Ru", 1.47, 1.89, 7.9], ["Ru", 0.91, 8.64, 8.8], ["Ru", 0.07, 5.15, 11.26], ["Ru", 1.77, 6.36, 9.68], ["Ru", 7.1, 9.57, 6.13], ["Ru", 12.5, 3.96, 7.25], ["Ru", 10.25, 5.43, 6.61], ["Ru", 0.8, 8.52, 4.76], ["Ru", 3.16, 4.28, 4.65], ["Ru", 11.0, 9.58, 4.25], ["Ru", 4.38, 0.7, 1.42], ["Ru", 4.96, 8.18, 6.35], ["Ru", 5.25, 0.75, 8.62], ["Ru", 6.43, 5.63, 9.98], ["Ru", 11.32, 6.28, 0.18], ["Ru", 6.2, 4.14, 7.63], ["Ru", 12.0, 1.52, 6.26], ["Ru", 0.03, 9.63, 2.34]]}, "notes_on_the_results": {"doubts": ["A glass began to crystallise in its first quench, and was cooled again faster.", "A relaxation stopped early, with forces of up to 0.09 eV/Å and pressures of up to 0.4 GPa."]}, "run_times": ["melting and quenching, on the learned potential PET-MAD-XS, 3 runs (140 atoms): 674 to 875 s each on 4 vCPUs (Intel Xeon).", "relaxations with the learned potential PET-MAD, and not DFT, 3 runs (140 atoms): 25 to 74 s each on 4 vCPUs (AMD EPYC).", "PBEsol relaxation, in VASP, 8 runs (140 atoms): 614 to 2,525 s each on 32 vCPUs (AMD EPYC).", "r²SCAN single point with optical matrix elements, in VASP, 3 runs (140 atoms): 1,117 to 1,984 s each on 32 vCPUs (AMD EPYC, Intel Xeon).", "PBEsol single point with optical matrix elements, in VASP, 3 runs (140 atoms): 1,303 to 1,422 s each on 32 vCPUs (AMD EPYC).", "LDA single point with optical matrix elements, in VASP, 3 runs (140 atoms): 973 to 1,505 s each on 32 vCPUs (AMD EPYC, Intel Xeon)."]}